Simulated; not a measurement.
{"series": "Substitutional As at the perfect screw dislocation (glide set) in diamond-cubic elements", "what_changes": "the host", "about": "These values are gathered from the members' own records, and the series may have further members that aren't given here. A pair of members is compared in the methods that have both. The methods disagree on it if two put it in opposite orders, each by more than any stated margin, and it's otherwise too close to tell if one is within that margin. Signs are counted likewise. A percentage is null where the mean size is within the margin. Agreement between methods doesn't show that they're right.", "quantities": [{"quantity": "the binding energy at the best place found, with the Fermi level at mid-gap unless a note says otherwise, in eV (positive for attraction)", "methods_and_checks": ["Plane-wave PAW DFT, on periodic arrays of dislocations 1 to 4 nm apart. r²SCAN relaxed the structures, and the other methods are single points. This kind of calculation missed its small check against measurements. In Si, r²SCAN binds neutral O 44% and neutral B 90% more strongly than measured, and neutral Au 53% more weakly, though measurements average over sites. A weaker check of sites, mostly against images of nitride alloys, passed with 9 of 10: in eight cases in GaN, AlN and diamond (four from one experiment) r²SCAN puts the solute on the observed side of the core, as its size alone would, and in GaN it picks the dislocation that gathers more Al, but not the one that gathers more Mg. Binding energies in other hosts, and the charge levels, are unchecked."], "members": [{"member": "Si", "note": "Its charge is +1 at the core and +1 in the perfect crystal.", "r²SCAN": 0.09, "HSE06": 0.08, "dielectric-dependent r²SCAN hybrid": 0.09}, {"member": "Ge", "note": "Its charge is 0 at the core and +1 in the perfect crystal. Its Fermi level is 48% of the way up the gap. In r²SCAN the clean cell would itself take up charge at that Fermi level, so the neutral line isn't the true reference there. Its record lists other doubts.", "r²SCAN": 0.23, "HSE06": 0.18, "dielectric-dependent r²SCAN hybrid": 0.23}], "agreement": {"margin": 0.03, "all methods": {"on_each_member's_sign": {"agree": 2, "disagree": 0}, "on_each_pair's_order": {"agree": 1, "disagree": 0}}, "HSE06 against r²SCAN": {"on_each_member's_sign": {"agree": 2, "disagree": 0}, "on_each_pair's_order": {"agree": 1, "disagree": 0}, "mean_difference": -0.03, "mean_absolute_difference_as_percent_of_the_mean_size": 18.8, "mean_absolute_difference_in_changes_between_members_as_percent_of_their_mean_size": 28.6}, "dielectric-dependent r²SCAN hybrid against r²SCAN": {"on_each_member's_sign": {"agree": 2, "disagree": 0}, "on_each_pair's_order": {"agree": 1, "disagree": 0}, "mean_difference": 0.0, "mean_absolute_difference_as_percent_of_the_mean_size": 0.0, "mean_absolute_difference_in_changes_between_members_as_percent_of_their_mean_size": 0.0}}}]}